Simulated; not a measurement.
{"material": "R-3m PtTe(0001) on P6₃/mmc ScTe(10-10)", "family": "joints between two conductors", "design": {"substrate": "ScTe", "film": "PtTe", "fit": 1}, "method": "One abrupt interface between two stoichiometric slabs in vacuum, at 0 K, with the film strained to the substrate. Indices are on the axes of each space group's standard setting. Each crystal was relaxed beforehand in r²SCAN+rVV10 in VASP. The learned potential PET-MAD ranked its faces and endings, and with D3 chose the arrangement, and but for magnetic metals and some other magnets set the film's thinning and inner displacements and each slab's far face, which DFT holds as they are. r²SCAN+rVV10 in our DFT code (PAW, 480 eV, dipole correction) relaxed up to 6 Å on each side of the interface, and the same atoms of each slab alone, for up to three pairs of endings. The values are those of the pair with the highest work of separation less the cost of its two cuts, which is the potential's less what the bare slabs gain in DFT.", "check_against_measurements": {"summary": "The works were compared with published values for 30 pairs. The 6 pairs of solid elements, whose values rest on estimated surface energies, were 0.27 J/m² off (root mean square), but the 24 of a metal on a carbide, nitride or boride, mostly measured as liquid drops and then raised by 28% (the median by which the solid metals' calculated surface energies exceed their liquids' measured surface tensions), were 1.3 J/m² too high on average, and their differences hardly beat predicting none (1.15 against 1.26 J/m²). The work functions of 41 faces, nearly all of elements, were 0.31 eV off, and 0.11 eV too low on average. Works between other compounds, and the distance, are unchecked. About a fifth of the library was added after this comparison: most of its magnets, ordered alloys and semimetals, every crystal of over 24 atoms, and those with Pr, Nd or a noble gas.", "properties": {"work of separation": {"bar": "missed, with an error in a change of 1.18 J/m², against a bar of 0.45 and 1.44 for predicting no change", "least_change_taken_as_resolved": "1.45 J/m²"}, "contact potential": {"bar": "missed, with an error in a change of 0.41 eV, against a bar of 0.30 and 0.82 for predicting no change", "least_change_taken_as_resolved": "0.45 eV"}}}, "warnings": ["Nothing tests how far the two crystals would react in time, or whether this interface could be grown. Other faces, endings or oxygen contents can give very different values."], "substrate": {"formula": "ScTe", "space_group": "P6_3/mmc", "lattice_lengths_A": [4.122, 4.122, 13.718], "face": "(10-10)", "cells_in_the_ending": 1, "outer_planes_before_relaxing": "Te, Sc₂ at 1.2 Å, Te₂ at 2.4 Å", "on_the_relaxed_bare_face": "each element's outermost atom lies at a depth of 0.0 Å for Te and 1.3 Å for Sc", "bare_work_function_eV": 3.58}, "film": {"formula": "PtTe", "space_group": "R-3m", "lattice_lengths_A": [3.96, 3.96, 20.328], "face": "(0001)", "cells_in_the_ending": 1, "outer_planes_before_relaxing": "Te, Pt at 1.2 Å, Pt at 2.7 Å", "on_the_relaxed_bare_face": "each element's outermost atom lies at a depth of 0.0 Å for Te and 1.2 Å for Pt", "note": "The lattice lengths are the unstrained crystal's, and the bare levels the strained film's.", "bare_work_function_eV": 4.83}, "fit": "4 cells of PtTe(0001) on 1 of ScTe(10-10), with [1-210] along [1-210], in 56.5 Å² and 64 atoms; the film is strained by +4.1% and +0.0% in the plane and −2.3% along its normal", "values": {"work_of_separation_J_per_m2": 0.49, "shortest_distance_across_A": 2.9, "contact_potential_eV": 1.25}, "standard_errors": {}, "definitions": {"work_of_separation_J_per_m2": "The energy to part the interface into two relaxed slabs, with the film still strained.", "shortest_distance_across_A": "The shortest distance between an atom of the substrate and one of the film.", "contact_potential_eV": "The film's work function less the substrate's, on the bare faces that join."}, "search": ["the learned potential PET-MAD, with D3's dispersion, relaxed 32 placings, and has a work of separation of 0.42 J/m² for this one", "ScTe ends, before relaxing and in one cell of its face, in Te, Sc₂ at 1.2 Å, Te₂ at 2.4 Å", "PtTe ends, before relaxing and in one cell of its face, in Te, Pt at 1.2 Å, Pt at 2.7 Å"], "other_endings": [], "bonding": "shortest distance across 2.90 Å (Te–Sc, the film's atom first); contacts within 1.17 times their covalent radii and 0.7 Å of both atoms' shortest: Te–Sc 5.3 per nm² at 2.90–3.08 Å, Pt–Sc 1.8 per nm² at 3.02 Å", "structure": {"cell_A": [[4.122, 0.0, 0.0], [0.0, 13.718, 0.0], [0.0, 0.0, 40.32]], "symbols": "Te Sc Sc Te Te Sc Sc Te Sc Sc Te Te Te Sc Sc Te Sc Sc Te Te Te Sc Sc Te Sc Sc Te Te Te Sc Sc Te Te Pt Pt Te Te Pt Pt Te Te Pt Pt Te Te Pt Pt Te Te Pt Pt Te Te Pt Pt Te Te Pt Pt Te Te Pt Pt Te", "substrate_atoms": 32, "positions_from_the_learned_potential_A": [[2.06, 10.29, 6.52], [4.12, 8.65, 7.88], [4.12, 11.93, 7.89], [2.06, 0.2, 8.53], [2.06, 6.67, 8.53], [4.12, 5.32, 10.07], [4.12, 1.54, 10.07], [4.12, 10.29, 10.15], [2.06, 8.37, 11.02], [2.06, 12.21, 11.01], [2.06, 3.43, 11.02], [4.12, 13.7, 12.35], [4.12, 6.88, 12.35], [2.06, 5.22, 13.46], [2.06, 1.64, 13.46], [2.06, 10.29, 13.46], [0.0, 8.5, 14.65], [0.0, 12.08, 14.65], [0.0, 3.43, 14.65], [2.06, 0.01, 15.78], [2.06, 6.85, 15.84], [0.0, 5.24, 17.04], [0.0, 1.58, 17.03], [4.12, 10.29, 17.09], [2.06, 8.47, 18.14], [2.06, 12.14, 18.05], [2.06, 3.38, 18.02], [4.12, 13.57, 19.53], [4.12, 6.98, 19.53], [2.06, 5.57, 21.4], [2.06, 1.77, 20.44], [0.0, 3.58, 21.06], [0.01, 8.54, 33.8], [2.07, 9.64, 32.63], [0.01, 10.74, 31.17], [2.07, 11.84, 29.97], [2.06, 9.54, 27.24], [0.0, 10.69, 26.08], [4.12, 8.47, 24.59], [2.06, 9.51, 23.33], [2.07, 5.11, 33.8], [0.01, 6.21, 32.63], [2.07, 7.31, 31.17], [0.01, 8.41, 29.97], [0.0, 6.15, 27.19], [2.06, 7.23, 25.98], [2.06, 4.87, 24.45], [4.12, 6.19, 23.37], [0.01, 1.68, 33.8], [2.07, 2.78, 32.63], [0.01, 3.88, 31.17], [2.07, 4.98, 29.97], [2.06, 2.75, 27.22], [0.0, 3.82, 25.98], [4.12, 1.39, 24.72], [2.06, 2.37, 23.47], [2.07, 11.97, 33.8], [0.01, 13.07, 32.63], [2.07, 0.45, 31.17], [0.01, 1.55, 29.97], [0.0, 12.98, 27.35], [2.06, 0.34, 26.15], [2.06, 11.79, 24.64], [4.12, 12.84, 23.43]], "relaxed_positions_A": [[2.06, 10.29, 6.52], [4.12, 8.65, 7.88], [4.12, 11.93, 7.89], [2.06, 0.2, 8.53], [2.06, 6.67, 8.53], [4.12, 5.32, 10.07], [4.12, 1.54, 10.07], [4.12, 10.29, 10.15], [2.06, 8.37, 11.02], [2.06, 12.21, 11.01], [2.06, 3.43, 11.02], [4.12, 13.7, 12.35], [4.12, 6.88, 12.35], [2.06, 5.22, 13.46], [2.06, 1.64, 13.46], [2.06, 10.29, 13.46], [0.0, 8.5, 14.65], [0.0, 12.08, 14.65], [0.0, 3.43, 14.65], [2.06, 0.01, 15.79], [2.06, 6.85, 15.82], [-0.0, 5.24, 17.01], [0.0, 1.6, 17.01], [4.12, 10.29, 17.06], [2.06, 8.44, 18.14], [2.06, 12.17, 18.1], [2.06, 3.38, 18.02], [4.12, 13.6, 19.55], [4.12, 6.94, 19.51], [2.06, 5.5, 21.53], [2.06, 1.81, 20.51], [0.0, 3.59, 21.07], [0.0, 8.51, 33.87], [2.06, 9.61, 32.7], [0.0, 10.71, 31.24], [2.06, 11.81, 30.04], [2.06, 9.6, 27.29], [0.0, 10.72, 26.14], [4.12, 8.49, 24.68], [2.06, 9.53, 23.42], [2.06, 5.08, 33.87], [0.0, 6.18, 32.7], [2.06, 7.29, 31.24], [0.0, 8.38, 30.04], [0.0, 6.19, 27.23], [2.06, 7.28, 26.05], [2.06, 4.92, 24.5], [4.12, 6.24, 23.43], [0.0, 1.65, 33.87], [2.06, 2.75, 32.7], [0.0, 3.86, 31.24], [2.06, 4.95, 30.04], [2.06, 2.8, 27.27], [0.0, 3.85, 26.02], [4.12, 1.44, 24.77], [2.06, 2.4, 23.54], [2.06, 11.94, 33.87], [0.0, 13.04, 32.7], [2.06, 0.43, 31.24], [0.0, 1.52, 30.04], [0.0, 13.04, 27.39], [2.06, 0.39, 26.19], [2.06, 11.82, 24.7], [4.12, 12.86, 23.49]], "largest_force_eV_per_A": 0.025}, "run_times": ["structure search with the learned potential PET-MAD and D3 (64 atoms): 103 s on 16 vCPUs (AMD EPYC).", "r²SCAN+rVV10 relaxation of a slab in our DFT code, 3 runs (32 to 64 atoms): 46 to 250 s each on 16 vCPUs (Intel Xeon).", "r²SCAN+rVV10 single point of a slab in our DFT code, 3 runs (32 to 64 atoms): 32 to 155 s each on 16 vCPUs (Intel Xeon)."]}